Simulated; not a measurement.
{"formula": "Y8Ni2S", "space_group": "C2/m", "property": "electric field gradients and quadrupole couplings", "method": {"name": "r²SCAN", "program": "our DFT code", "known_error": "In our tests on 74 crystals, none a known magnet or with a U, 83 quadrupole couplings lay typically 10% from the measured ones, but small ones can be far off, and in four salts with nearly degenerate d orbitals Fe's Mössbauer splittings were mostly 1.6 to 3 times too large."}, "notes": ["The gradients are for atoms at rest. Vzz is the tensor's principal value of largest size. A coupling is the size of eQVzz/h, for the isotope's tabulated quadrupole moment Q (Stone, IAEA, INDC(NDS)-0833, 2021). A site's number counts its element's sites in the structure's order.", "The gradient at Ni is less sure than the known error says. In our repeats of gradients over 0.3 × 10²¹ V/m² that passed our other checks, our DFT code's and VASP's sizes differed by over a quarter at 17 of 48 sites of Ni and 12 of 44 of Ir, against 4% of all others.", "The gradients are those of the magnetic state, whose order, uneven filling of the orbitals or slight distortion can give a site a gradient or an asymmetry that the structure's symmetry forbids. Where it makes a site's atoms differ, the largest is given. An NQR line leaves out the hyperfine field of that order, which would split it.", "The remaining notes are on the crystal's structure and ground state.", "r²SCAN can give a metal moments that are too large, or that the real one lacks, and can choose the wrong order."], "caution": "Some of these results are doubtful; see the notes after them.", "structure": {"cell": {"a": 18.087, "b": 3.693, "c": 8.94, "beta": 95.87}, "sites": [["Y", "4i", 0.0971, 0, 0.5594], ["Y", "4i", 0.1543, 0, 0.9725], ["Y", "4i", 0.2812, 0, 0.6792], ["Y", "4i", 0.4838, 0, 0.7795], ["Ni", "4i", 0.3264, 0, 0.2488], ["S", "2a", 0, 0, 0]], "relaxed_in": "r²SCAN", "starting_structure": "a calculated one from the Alexandria database"}, "values": {"sites": {"Y1": {"Vzz_1e21_V_per_m2": 5.23, "asymmetry": 0.25}, "Y2": {"Vzz_1e21_V_per_m2": -1.18, "asymmetry": 0.24}, "Y3": {"Vzz_1e21_V_per_m2": 3.61, "asymmetry": 0.02}, "Y4": {"Vzz_1e21_V_per_m2": -2.84, "asymmetry": 0.89}, "Ni": {"Vzz_1e21_V_per_m2": 6.73, "asymmetry": 0.64, "isotope": "61Ni", "quadrupole_coupling_size_MHz": 26.3, "highest_NQR_line_MHz": 14.1}, "S": {"Vzz_1e21_V_per_m2": 1.5, "asymmetry": 0.5, "Vzz_axis": "towards a neighbouring Y", "isotope": "33S", "quadrupole_coupling_size_MHz": 2.51, "highest_NQR_line_MHz": 1.31}}}, "ground_state": {"method": "r²SCAN", "program": "our DFT code", "energy_above_hull_meV_per_atom": 38, "magnetic_order": "antiferromagnetic", "kind_of_order_is_decided_in_this_method": false}, "notes_on_the_results": {"notes": ["By Löwdin's projections, S's p orbital along the axis of Vzz holds 1.56 electrons, and the two across it 1.57 each on average. These counts move charge from anions to cations, so they compare only between sites with like neighbours, and to about 0.03 electron. In our tests an imbalance of under 0.2 electron followed the gradient poorly.", "At Y1, Y2, Y3, Y4 and Ni, a coarser mesh of k-points may change the gradient by up to a quarter, or by 0.04 × 10²¹ V/m² where it is small.", "Where the asymmetry is near 1, Vzz's sign and axis say little.", "The remaining notes are on the crystal's structure and ground state.", "The magnetic order is undecided, since the lowest states are too close to rank with confidence.", "Against the structure on which the magnetic orders were first compared, the lowest one's relaxation shifts atoms by up to 0.06 Å."]}, "run_times": {"this_property": ["Our DFT code, r²SCAN single point with electric field gradients, 2 runs (11 atoms, spin-polarised): 4.0 min (320 k-points) and 5.6 min (648 k-points) on 16 vCPUs (AMD EPYC).", "Our DFT code, r²SCAN single point (11 atoms, 320 k-points, spin-polarised): 4.5 min on 16 vCPUs (AMD EPYC).", "Together these used 3.7 vCPU-hours."]}}